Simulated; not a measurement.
{"formula": "LaFe4B4", "space_group": "P4_2/n", "property": "electric field gradients and quadrupole couplings", "method": {"name": "r²SCAN", "program": "dft", "known_error": "In our tests on 74 crystals, none a known magnet or with a U, 83 quadrupole couplings lay typically 10% from the measured ones, but small ones can be far off, and in four salts with nearly degenerate d orbitals Fe's Mössbauer splittings were mostly 1.6 to 3 times too large."}, "notes": ["The gradients are for atoms at rest. Vzz is the tensor's principal value of largest size. A coupling is the size of eQVzz/h, for the isotope's tabulated quadrupole moment Q (Stone, IAEA, INDC(NDS)-0833, 2021).", "The gradients are those of the magnetic state, whose order, uneven filling of the orbitals or slight distortion can give a site a gradient or an asymmetry that the structure's symmetry forbids. Where it makes a site's atoms differ, the largest is given. An NQR line leaves out the hyperfine field of that order, which would split it.", "The remaining notes are on the crystal's structure and ground state.", "r²SCAN puts the magnetic metals Cr, Fe and Co too low in energy beside many of their compounds, so one that has been made can seem unstable, most of all where that element is among its competing phases.", "r²SCAN can give a metal moments that are too large, or that the real one lacks, and can choose the wrong order."], "caution": "Some of these results are doubtful; see the notes after them.", "structure": {"origin_choice": 2, "cell": {"a": 7.187, "c": 3.865}, "sites": [["La", "2a", 0.25, 0.25, 0.25], ["Fe", "8g", 0.1165, 0.6332, 0.1347], ["B", "8g", 0.0513, 0.9173, 0.1382]], "relaxed_in": "r²SCAN", "starting_structure": "a calculated one from the Alexandria database"}, "values": {"sites": {"La": {"Vzz_1e21_V_per_m2": 24.5, "asymmetry": 0.0, "isotope": "139La", "quadrupole_coupling_size_MHz": 122, "highest_NQR_line_MHz": 26.2}, "Fe": {"Vzz_1e21_V_per_m2": -6.33, "asymmetry": 0.41}, "B": {"Vzz_1e21_V_per_m2": 1.1, "asymmetry": 0.35, "Vzz_axis": "at right angles to c", "isotope": "11B", "quadrupole_coupling_size_MHz": 1.08, "highest_NQR_line_MHz": 0.55}}}, "ground_state": {"method": "r²SCAN", "program": "dft", "energy_above_hull_meV_per_atom": 69, "magnetic_order": "antiferromagnetic"}, "notes_on_the_results": {"notes": ["By Löwdin's projections, B's p orbital along the axis of Vzz holds 0.84 electrons, and the two across it 0.96 each on average. These counts move charge from anions to cations, so they compare only between sites with like neighbours, and to about 0.03 electron. In our tests an imbalance of under 0.2 electron followed the gradient poorly.", "At La and Fe, a coarser mesh of k-points may change the gradient by up to a quarter, or by 0.04 × 10²¹ V/m² where it is small."]}, "run_times": {"this_property": ["r²SCAN single point with electric field gradients, 2 runs (36 atoms, spin-polarised): 43 s (160 k-points) and 63 s (256 k-points) on 16 vCPUs (AMD EPYC).", "r²SCAN single point (36 atoms, 256 k-points, spin-polarised): 92 s on 16 vCPUs (AMD EPYC).", "Together these used 53 vCPU-minutes."]}}